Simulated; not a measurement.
{"material": "Ru on diamond(111)", "family": "contacts to diamond", "design": {"semiconductor": "diamond", "face": "(111)", "contact": "Ru", "termination": null}, "name": "Ru on diamond(111)", "semiconductor": "diamond", "semiconductor_face": "(111)", "contact": "Ru", "contact_structure": "hcp", "contact_space_group": "P6_3/mmc", "spin": "none, so any magnetic order is left out", "terminating_element": null, "segregated_element": null, "method": "Periodic cells of alternating semiconductor and contact, each with two interfaces and its own orientation of the contact, which takes the strain. The learned potential PET-MAD chose each cell's endings and arrangement. Our DFT code then relaxed all but the semiconductor's middle in r²SCAN (PAW, 480 eV). A barrier joins r²SCAN's Fermi level to the bulk's HSE06 band edges through the electrostatic potential in that middle, with spin–orbit coupling in the valence edge. It and the interface energy are means of the cell's two interfaces. The interface energy is against the bulk semiconductor and the strained contact, whose strain energy is the learned potential's, at the chemical potentials given, which are in the middle of any range that is left free, and against the pure element for any added atoms. That with no reservoir has each cell at the potentials that favour it least, of those that the two crystals allow. A relaxation has settled once its forces are under 0.12 eV/Å and the next step promises under 0.03 eV, or once they are under 0.35 eV/Å and two steps have gained under 0.03 eV.", "check_against_measurements": {"summary": "This method failed its comparison with measurements on such contacts. Against published hole barriers of 38 contacts on bare or terminated diamond, it was 0.62 eV off (root mean square), and 0.31 eV too high on average. The difference between two contacts or terminations was 0.66 eV off, which ties with the 0.67 eV of predicting none. Compounds and interface energies are unchecked. That comparison came before terminated faces were made to keep their order, and a rerun of most of those cases was no better. The calculated gap is 5.30 eV, against a measured 5.47 (as quoted by Baumann and Nemanich, Journal of Applied Physics 83, 2072, 1998). So these values are this method's, and aren't known to be a real contact's.", "properties": {}}, "notes": ["every interface is clean and at 0 K; the search lets the outer 3 to 4 Å of each crystal mix, which for a reactive metal can take up most or all of the contact, as that may be only 11 Å thick", "the search is short and can miss the lowest arrangement, and the barriers have no image lowering or band bending", "the k-mesh is shifted to leave out the zone's centre, so states at a band's very edge aren't sampled; a negative barrier means that the Fermi level lies in the band, and its size is rough", "VASP supplied the band edges' small steps from the k-mesh to the true extrema, and the spin–orbit shift"], "electron_barrier_eV": 4.35, "hole_barrier_eV": 0.94, "hse06_band_gap_eV": 5.3, "interface_energy_J_per_m2": 4.05, "interface_energy_with_no_reservoir_J_per_m2": 4.05, "values_are": "means over the cells", "cells_without_a_result": 0, "barrier_standard_error_eV": 0.11, "barrier_standard_error_is": "from the difference between a cell's two interfaces", "chemical_potentials_against_the_elements_eV": {"C": 0.0, "Ru": 0.0}, "cells": [{"contact_face": "(10-10)", "contact_strains_percent": [-0.9, -3.8], "area_angstrom2": 54.9, "formula": "C182Ru60", "electron_barrier_eV": 4.27, "hole_barrier_eV": 1.02, "interface_energy_J_per_m2": 4.36, "k_mesh": [4, 4, 1], "largest_force_eV_per_angstrom": 0.184, "relaxation_settled": true, "thickest_mixed_layer_angstrom": 0.0, "contact_atoms": 60, "contact_atoms_over_3.6_angstrom_from_the_semiconductors": 40, "structure_from_the_learned_potential": {"lattice_angstrom": [[-1.259, 6.541, 0.0], [-7.553, -4.361, 0.0], [-1.636, -4.614, 33.591]], "species": ["Ru", "Ru", "Ru", "Ru", "Ru", "Ru", "Ru", "Ru", "Ru", "Ru", "Ru", "Ru", "Ru", "Ru", "Ru", "Ru", "Ru", "Ru", "Ru", "Ru", "C", "C", "C", "C", "C", "C", "C", "C", "C", "C", "C", "C", "C", "C", "C", "C", "C", "C", "C", "C", "C", "C", "C", "C", "C", "C", "C", "C", "C", "C", "C", "C", "C", "C", "C", "C", "C", "C", "C", "C", "C", "C", "C", "C", "C", "C", "C", "C", "C", "C", "C", "C", "C", "C", "C", "C", "C", "C", "C", "C", "C", "C", "C", "C", "C", "C", "C", "C", "C", "C", "C", "C", "C", "C", "C", "C", "C", "C", "C", "C", "C", "C", "C", "C", "C", "C", "C", "C", "C", "C", "C", "C", "C", "C", "C", "C", "C", "C", "C", "C", "C", "C", "C", "C", "C", "C", "C", "C", "C", "C", "C", "C", "C", "C", "C", "C", "C", "C", "C", "C", "C", "C", "C", "C", "C", "C", "C", "C", "C", "C", "C", "C", "C", "C", "C", "C", "C", "C", "C", "C", "C", "C", "C", "C", "C", "C", "C", "C", "C", "C", "C", "C", "C", "C", "C", "C", "C", "C", "C", "C", "C", "C", "C", "C", "C", "C", "C", "C", "C", "C", "C", "C", "C", "C", "C", "C", "C", "C", "C", "C", "C", "C", "Ru", "Ru", "Ru", "Ru", "Ru", "Ru", "Ru", "Ru", "Ru", "Ru", "Ru", "Ru", "Ru", "Ru", "Ru", "Ru", "Ru", "Ru", "Ru", "Ru", "Ru", "Ru", "Ru", "Ru", "Ru", "Ru", "Ru", "Ru", "Ru", "Ru", "Ru", "Ru", "Ru", "Ru", "Ru", "Ru", "Ru", "Ru", "Ru", "Ru"], "cartesian_positions_angstrom": [[-1.872, -0.878, -13.68], [-5.939, 2.611, -13.653], [-1.155, 3.92, -13.631], [-6.664, -2.174, -13.618], [-3.915, 0.871, -13.577], [-8.313, 1.961, -12.892], [-3.544, 3.283, -12.809], [-4.279, -1.552, -12.799], [-1.455, 1.556, -12.792], [-6.377, 0.206, -12.758], [-2.837, -0.029, -11.35], [-2.112, 4.814, -11.306], [-5.686, -3.084, -11.3], [-4.964, 1.75, -11.288], [-7.656, -1.298, -10.875], [-2.573, 2.397, -10.544], [-5.209, -0.686, -10.502], [-0.556, 0.682, -10.439], [-4.502, 4.12, -10.405], [-7.394, 1.19, -10.204], [-3.838, 0.8, -9.87], [-7.549, -1.456, -8.537], [-3.806, 5.048, -8.482], [-5.016, 2.967, -8.482], [-5.055, -1.411, -8.476], [-7.548, 2.867, -8.471], [-1.215, 5.084, -8.458], [-2.509, 2.89, -8.467], [-1.254, 0.712, -8.463], [-6.317, 0.738, -8.419], [-3.774, 0.736, -8.413], [-2.516, 5.794, -8.048], [-5.036, -2.886, -8.048], [-1.243, 3.623, -8.028], [-7.548, -2.917, -8.024], [-6.31, -0.719, -7.989], [-5.052, 1.485, -7.992], [-3.764, 3.631, -7.953], [-3.786, -0.736, -7.953], [-2.499, 1.455, -7.945], [-7.555, 1.454, -7.916], [-1.246, -0.73, -6.43], [-5.032, -2.899, -6.43], [-7.545, -2.893, -6.426], [-1.254, 3.641, -6.423], [-6.307, -0.73, -6.416], [-5.042, 1.474, -6.418], [-3.781, -0.724, -6.411], [-3.777, 3.626, -6.401], [-2.505, 1.447, -6.406], [-7.558, 1.462, -6.369], [-2.522, 4.363, -5.917], [-6.286, -2.18, -5.915], [-1.258, 6.558, -5.906], [-5.047, 0.008, -5.917], [-5.033, 4.367, -5.909], [-7.553, 0.004, -5.903], [-2.51, -0.01, -5.912], [-1.255, 2.186, -5.914], [-6.298, 2.193, -5.904], [-3.77, 2.176, -5.9], [-7.555, -0.004, -4.361], [-2.515, 0.002, -4.366], [-0.008, 0.004, -4.359], [-6.294, 2.188, -4.361], [-5.041, 0.006, -4.372], [-2.512, 4.366, -4.366], [-6.293, -2.174, -4.365], [-5.038, 4.359, -4.366], [-1.257, 2.187, -4.366], [-3.781, 2.179, -4.358], [-5.033, -1.448, -3.854], [-6.296, 0.731, -3.853], [-2.518, -1.451, -3.856], [-3.78, 0.724, -3.852], [-5.039, 2.91, -3.846], [-1.26, 0.733, -3.853], [-2.519, 2.911, -3.854], [-6.296, -3.628, -3.854], [-7.553, -1.454, -3.848], [-1.256, 5.09, -3.85], [-5.036, -1.454, -2.313], [-6.294, 0.727, -2.313], [-2.518, -1.454, -2.313], [-3.777, 0.727, -2.313], [-5.036, 2.907, -2.313], [-1.259, 0.727, -2.313], [-2.518, 2.907, -2.313], [-6.294, -3.634, -2.313], [-7.553, -1.454, -2.313], [-1.259, 5.088, -2.313], [-3.777, -0.727, -1.799], [-5.036, 1.454, -1.799], [-1.259, -0.727, -1.799], [-2.518, 1.454, -1.799], [-3.777, 3.634, -1.799], [-7.553, -2.907, -1.799], [-1.259, 3.634, -1.799], [-5.036, -2.907, -1.799], [-6.294, -0.727, -1.799], [-7.553, 1.454, -1.799], [-3.777, -0.727, -0.257], [-5.036, 1.454, -0.257], [-1.259, -0.727, -0.257], [-2.518, 1.454, -0.257], [-3.777, 3.634, -0.257], [-7.553, -2.907, -0.257], [-1.259, 3.634, -0.257], [-5.036, -2.907, -0.257], [-6.294, -0.727, -0.257], [-7.553, 1.454, -0.257], [-2.518, 0.0, 0.257], [-3.777, 2.18, 0.257], [-7.553, -4.361, 0.257], [-1.259, 2.18, 0.257], [-2.518, 4.361, 0.257], [-6.294, -2.18, 0.257], [-7.553, 0.0, 0.257], [-3.777, -2.18, 0.257], [-5.036, 0.0, 0.257], [-6.294, 2.18, 0.257], [-2.518, 0.0, 1.799], [-3.777, 2.18, 1.799], [-7.553, -4.361, 1.799], [-1.259, 2.18, 1.799], [-2.518, 4.361, 1.799], [-6.294, -2.18, 1.799], [-7.553, 0.0, 1.799], [-3.777, -2.18, 1.799], [-5.036, 0.0, 1.799], [-6.294, 2.18, 1.799], [-1.259, 0.727, 2.313], [-2.518, 2.907, 2.313], [-6.294, -3.634, 2.313], [-7.553, -1.454, 2.313], [-1.259, 5.088, 2.313], [-5.036, -1.454, 2.313], [-6.294, 0.727, 2.313], [-2.518, -1.454, 2.313], [-3.777, 0.727, 2.313], [-5.036, 2.907, 2.313], [-1.259, 0.734, 3.853], [-2.517, 2.916, 3.851], [-6.291, -3.635, 3.856], [-7.554, -1.453, 3.857], [-1.256, 5.095, 3.848], [-5.035, -1.456, 3.852], [-6.3, 0.717, 3.854], [-2.512, -1.446, 3.85], [-3.778, 0.729, 3.849], [-5.032, 2.906, 3.849], [-2.524, 1.462, 4.362], [-1.253, -0.718, 4.367], [-3.782, 3.641, 4.363], [-3.775, -0.73, 4.36], [-7.552, 1.451, 4.372], [-5.039, 1.45, 4.356], [-6.287, 3.632, 4.365], [-1.255, 3.646, 4.364], [-6.296, -0.733, 4.37], [-7.549, -2.911, 4.369], [-2.519, 1.462, 5.904], [-1.256, -0.717, 5.908], [-3.784, -0.726, 5.904], [-3.788, 3.64, 5.913], [-5.034, 1.454, 5.901], [-1.258, 3.648, 5.913], [-7.557, 1.445, 5.92], [-6.286, 3.639, 5.91], [-6.293, -0.732, 5.915], [-7.541, -2.897, 5.917], [-2.528, 0.005, 6.4], [-5.039, -0.006, 6.405], [-2.531, 4.374, 6.4], [-1.258, 2.193, 6.41], [-6.294, 2.179, 6.393], [-3.775, 2.191, 6.417], [-1.254, 6.543, 6.434], [-6.278, -2.18, 6.433], [-7.542, -0.002, 6.447], [-5.041, 4.364, 6.442], [-2.532, 0.012, 7.94], [-1.259, 2.208, 7.947], [-6.287, 2.167, 7.94], [-2.533, 4.381, 7.955], [-5.031, -0.017, 7.962], [-6.28, -2.187, 8.001], [-8.803, 2.166, 8.02], [-3.766, 2.192, 8.019], [-7.545, -0.016, 8.071], [-3.784, -2.181, 8.066], [-1.274, 0.753, 8.422], [-3.798, 0.726, 8.428], [-7.525, 2.889, 8.454], [-2.5, 2.962, 8.461], [-2.53, -1.418, 8.465], [-6.243, 0.736, 8.459], [-5.052, 2.872, 8.482], [-7.541, -1.49, 8.488], [-1.286, 5.049, 8.498], [-5.04, -1.452, 8.537], [-1.311, 0.821, 9.877], [-4.861, 1.139, 10.258], [-1.998, 4.071, 10.392], [-6.824, 2.814, 10.432], [-2.682, -0.728, 10.493], [-7.604, -2.01, 10.56], [-5.138, -1.325, 10.86], [-2.451, 1.705, 11.303], [-4.426, 3.421, 11.31], [-7.146, 0.417, 11.32], [-0.323, -0.072, 11.353], [-6.477, -2.843, 12.781], [-3.85, 0.159, 12.786], [-1.034, 3.252, 12.803], [-3.024, 4.955, 12.818], [-5.792, 1.921, 12.908], [-1.389, 0.84, 13.584], [-4.146, -2.212, 13.629], [-6.195, -0.477, 13.646], [-3.423, 2.573, 13.67], [-8.169, 1.267, 13.68], [-7.568, -2.012, 15.203], [-2.021, 4.103, 15.221], [-4.791, 1.046, 15.223], [-2.771, -0.675, 15.176], [-6.804, 2.804, 15.211], [-7.182, 0.391, 16.015], [-0.384, -0.037, 16.012], [-4.421, 3.468, 15.997], [-2.401, 1.708, 16.025], [-5.167, -1.347, 16.019], [-1.016, 3.246, 17.598], [-3.032, 4.981, 17.578], [-5.796, 1.926, 17.579], [-3.776, 0.168, 17.593], [-6.558, -2.873, 17.587], [-8.189, 1.286, 18.42], [-1.392, 0.83, 18.391], [-4.172, -2.229, 18.401], [-3.401, 2.588, 18.379], [-6.175, -0.474, 18.377]]}, "structure_relaxed_in_r2scan": {"lattice_angstrom": [[-1.259, 6.541, 0.0], [-7.553, -4.361, 0.0], [-1.601, -4.71, 33.588]], "species": ["Ru", "Ru", "Ru", "Ru", "Ru", "Ru", "Ru", "Ru", "Ru", "Ru", "Ru", "Ru", "Ru", "Ru", "Ru", "Ru", "Ru", "Ru", "Ru", "Ru", "C", "C", "C", "C", "C", "C", "C", "C", "C", "C", "C", "C", "C", "C", "C", "C", "C", "C", "C", "C", "C", "C", "C", "C", "C", "C", "C", "C", "C", "C", "C", "C", "C", "C", "C", "C", "C", "C", "C", "C", "C", "C", "C", "C", "C", "C", "C", "C", "C", "C", "C", "C", "C", "C", "C", "C", "C", "C", "C", "C", "C", "C", "C", "C", "C", "C", "C", "C", "C", "C", "C", "C", "C", "C", "C", "C", "C", "C", "C", "C", "C", "C", "C", "C", "C", "C", "C", "C", "C", "C", "C", "C", "C", "C", "C", "C", "C", "C", "C", "C", "C", "C", "C", "C", "C", "C", "C", "C", "C", "C", "C", "C", "C", "C", "C", "C", "C", "C", "C", "C", "C", "C", "C", "C", "C", "C", "C", "C", "C", "C", "C", "C", "C", "C", "C", "C", "C", "C", "C", "C", "C", "C", "C", "C", "C", "C", "C", "C", "C", "C", "C", "C", "C", "C", "C", "C", "C", "C", "C", "C", "C", "C", "C", "C", "C", "C", "C", "C", "C", "C", "C", "C", "C", "C", "C", "C", "C", "C", "C", "C", "C", "C", "Ru", "Ru", "Ru", "Ru", "Ru", "Ru", "Ru", "Ru", "Ru", "Ru", "Ru", "Ru", "Ru", "Ru", "Ru", "Ru", "Ru", "Ru", "Ru", "Ru", "Ru", "Ru", "Ru", "Ru", "Ru", "Ru", "Ru", "Ru", "Ru", "Ru", "Ru", "Ru", "Ru", "Ru", "Ru", "Ru", "Ru", "Ru", "Ru", "Ru"], "cartesian_positions_angstrom": [[-1.812, -0.885, -13.68], [-5.892, 2.622, -13.649], [-1.107, 3.92, -13.603], [-6.602, -2.174, -13.608], [-3.852, 0.865, -13.604], [-8.262, 1.965, -12.861], [-3.508, 3.276, -12.788], [-4.212, -1.536, -12.8], [-1.409, 1.534, -12.803], [-6.311, 0.22, -12.776], [-2.789, -0.019, -11.335], [-2.087, 4.835, -11.256], [-5.61, -3.097, -11.304], [-4.901, 1.725, -11.28], [-7.614, -1.298, -11.011], [-2.518, 2.418, -10.552], [-5.183, -0.703, -10.52], [-0.454, 0.696, -10.396], [-4.467, 4.117, -10.406], [-7.328, 1.129, -10.289], [-3.788, 0.787, -9.879], [-7.555, -1.453, -8.516], [-3.801, 5.056, -8.469], [-5.016, 2.956, -8.481], [-5.043, -1.418, -8.484], [-7.552, 2.886, -8.485], [-1.226, 5.081, -8.481], [-2.515, 2.892, -8.463], [-1.253, 0.717, -8.46], [-6.308, 0.734, -8.442], [-3.769, 0.736, -8.424], [-2.516, 5.796, -8.052], [-5.036, -2.891, -8.058], [-1.25, 3.627, -8.04], [-7.549, -2.904, -8.017], [-6.309, -0.724, -8.006], [-5.045, 1.48, -8.001], [-3.766, 3.63, -7.958], [-3.78, -0.732, -7.958], [-2.502, 1.452, -7.953], [-7.552, 1.456, -7.943], [-1.26, -0.739, -6.436], [-5.04, -2.905, -6.438], [-7.547, -2.906, -6.424], [-1.252, 3.634, -6.43], [-6.3, -0.727, -6.424], [-5.043, 1.468, -6.427], [-3.776, -0.727, -6.414], [-3.77, 3.63, -6.404], [-2.507, 1.45, -6.411], [-7.556, 1.458, -6.393], [-2.511, 4.356, -5.918], [-6.294, -2.18, -5.923], [-1.262, 6.541, -5.919], [-5.039, 0.004, -5.918], [-5.037, 4.359, -5.915], [-7.552, -0.0, -5.912], [-2.512, -0.005, -5.911], [-1.252, 2.181, -5.917], [-6.297, 2.188, -5.913], [-3.774, 2.179, -5.908], [-7.553, -0.001, -4.365], [-2.516, -0.005, -4.366], [-0.001, 0.001, -4.369], [-6.296, 2.182, -4.367], [-5.037, 0.0, -4.371], [-2.516, 4.358, -4.368], [-6.294, -2.18, -4.369], [-5.038, 4.36, -4.368], [-1.254, 2.18, -4.368], [-3.775, 2.178, -4.366], [-5.036, -1.454, -3.857], [-6.293, 0.726, -3.857], [-2.517, -1.457, -3.856], [-3.778, 0.725, -3.856], [-5.036, 2.906, -3.856], [-1.258, 0.725, -3.856], [-2.514, 2.906, -3.856], [-6.295, -3.633, -3.856], [-7.553, -1.453, -3.855], [-1.261, 5.087, -3.858], [-5.036, -1.454, -2.313], [-6.294, 0.727, -2.313], [-2.518, -1.454, -2.313], [-3.777, 0.727, -2.313], [-5.036, 2.907, -2.313], [-1.259, 0.727, -2.313], [-2.518, 2.907, -2.313], [-6.294, -3.634, -2.313], [-7.553, -1.454, -2.313], [-1.259, 5.088, -2.313], [-3.777, -0.727, -1.799], [-5.036, 1.454, -1.799], [-1.259, -0.727, -1.799], [-2.518, 1.454, -1.799], [-3.777, 3.634, -1.799], [-7.553, -2.907, -1.799], [-1.259, 3.634, -1.799], [-5.036, -2.907, -1.799], [-6.294, -0.727, -1.799], [-7.553, 1.454, -1.799], [-3.777, -0.727, -0.257], [-5.036, 1.454, -0.257], [-1.259, -0.727, -0.257], [-2.518, 1.454, -0.257], [-3.777, 3.634, -0.257], [-7.553, -2.907, -0.257], [-1.259, 3.634, -0.257], [-5.036, -2.907, -0.257], [-6.294, -0.727, -0.257], [-7.553, 1.454, -0.257], [-2.518, 0.0, 0.257], [-3.777, 2.18, 0.257], [-7.553, -4.361, 0.257], [-1.259, 2.18, 0.257], [-2.518, 4.361, 0.257], [-6.294, -2.18, 0.257], [-7.553, 0.0, 0.257], [-3.777, -2.18, 0.257], [-5.036, 0.0, 0.257], [-6.294, 2.18, 0.257], [-2.518, 0.0, 1.799], [-3.777, 2.18, 1.799], [-7.553, -4.361, 1.799], [-1.259, 2.18, 1.799], [-2.518, 4.361, 1.799], [-6.294, -2.18, 1.799], [-7.553, 0.0, 1.799], [-3.777, -2.18, 1.799], [-5.036, 0.0, 1.799], [-6.294, 2.18, 1.799], [-1.259, 0.727, 2.313], [-2.518, 2.907, 2.313], [-6.294, -3.634, 2.313], [-7.553, -1.454, 2.313], [-1.259, 5.088, 2.313], [-5.036, -1.454, 2.313], [-6.294, 0.727, 2.313], [-2.518, -1.454, 2.313], [-3.777, 0.727, 2.313], [-5.036, 2.907, 2.313], [-1.256, 0.724, 3.856], [-2.517, 2.908, 3.858], [-6.293, -3.637, 3.857], [-7.551, -1.458, 3.857], [-1.254, 5.086, 3.856], [-5.036, -1.457, 3.856], [-6.292, 0.725, 3.856], [-2.519, -1.457, 3.856], [-3.774, 0.724, 3.856], [-5.031, 2.905, 3.856], [-2.517, 1.455, 4.367], [-1.258, -0.729, 4.366], [-3.777, 3.633, 4.371], [-3.778, -0.732, 4.367], [-7.549, 1.45, 4.37], [-5.03, 1.45, 4.367], [-6.291, 3.63, 4.366], [-1.254, 3.634, 4.37], [-6.296, -0.728, 4.368], [-7.55, -2.913, 4.372], [-2.517, 1.456, 5.912], [-1.257, -0.729, 5.909], [-3.776, -0.732, 5.914], [-3.779, 3.635, 5.92], [-5.031, 1.45, 5.916], [-1.255, 3.636, 5.916], [-7.549, 1.445, 5.919], [-6.29, 3.63, 5.915], [-6.291, -0.734, 5.919], [-7.546, -2.909, 5.918], [-2.523, 0.002, 6.408], [-5.037, -0.01, 6.414], [-2.522, 4.363, 6.402], [-1.255, 2.184, 6.412], [-6.289, 2.174, 6.402], [-3.772, 2.187, 6.432], [-1.252, 6.531, 6.432], [-6.285, -2.184, 6.426], [-7.543, -0.006, 6.439], [-5.038, 4.357, 6.437], [-2.528, -0.001, 7.953], [-1.254, 2.19, 7.95], [-6.287, 2.167, 7.957], [-2.525, 4.362, 7.957], [-5.034, -0.015, 7.994], [-6.278, -2.192, 8.003], [-8.799, 2.153, 8.013], [-3.772, 2.192, 8.047], [-7.544, -0.023, 8.061], [-3.78, -2.179, 8.053], [-1.266, 0.729, 8.426], [-3.788, 0.724, 8.456], [-7.534, 2.893, 8.447], [-2.492, 2.936, 8.458], [-2.513, -1.437, 8.467], [-6.272, 0.733, 8.481], [-5.054, 2.904, 8.497], [-7.542, -1.495, 8.483], [-1.276, 5.036, 8.485], [-5.037, -1.457, 8.504], [-1.282, 0.755, 9.883], [-4.741, 0.941, 10.345], [-1.919, 4.009, 10.396], [-6.692, 2.715, 10.36], [-2.639, -0.824, 10.531], [-7.521, -2.061, 10.558], [-5.064, -1.442, 11.023], [-2.359, 1.609, 11.302], [-4.318, 3.304, 11.265], [-7.09, 0.355, 11.291], [-0.245, -0.14, 11.312], [-6.399, -2.963, 12.777], [-3.744, 0.09, 12.815], [-0.956, 3.15, 12.793], [-2.921, 4.88, 12.798], [-5.704, 1.828, 12.879], [-1.294, 0.747, 13.607], [-4.056, -2.306, 13.605], [-6.106, -0.571, 13.612], [-3.34, 2.5, 13.672], [-8.078, 1.168, 13.666], [-7.465, -2.095, 15.189], [-1.929, 4.016, 15.219], [-4.697, 0.944, 15.197], [-2.688, -0.785, 15.177], [-6.718, 2.719, 15.202], [-7.093, 0.302, 16.01], [-0.295, -0.126, 16.018], [-4.329, 3.362, 16.002], [-2.31, 1.613, 16.021], [-5.079, -1.441, 16.031], [-0.925, 3.144, 17.589], [-2.944, 4.886, 17.559], [-5.704, 1.833, 17.57], [-3.688, 0.085, 17.587], [-6.464, -2.967, 17.575], [-8.106, 1.186, 18.41], [-1.298, 0.726, 18.395], [-4.074, -2.308, 18.401], [-3.315, 2.502, 18.392], [-6.088, -0.57, 18.38]]}}, {"contact_face": "(10-10)", "contact_strains_percent": [2.3, -6.9], "area_angstrom2": 22.0, "formula": "C68Ru24", "electron_barrier_eV": 4.43, "hole_barrier_eV": 0.86, "interface_energy_J_per_m2": 3.74, "rough_electron_barriers_at_the_semiconductors_upper_and_lower_faces_from_the_field_in_its_middle_eV": [4.22, 4.65], "k_mesh": [6, 6, 1], "largest_force_eV_per_angstrom": 0.335, "relaxation_settled": true, "thickest_mixed_layer_angstrom": 0.0, "contact_atoms": 24, "contact_atoms_over_3.6_angstrom_from_the_semiconductors": 14, "structure_from_the_learned_potential": {"lattice_angstrom": [[5.035, 0.0, 0.0], [-2.518, 4.361, 0.0], [-0.93, -0.545, 32.199]], "species": ["Ru", "Ru", "Ru", "Ru", "Ru", "Ru", "Ru", "Ru", "C", "C", "C", "C", "C", "C", "C", "C", "C", "C", "C", "C", "C", "C", "C", "C", "C", "C", "C", "C", "C", "C", "C", "C", "C", "C", "C", "C", "C", "C", "C", "C", "C", "C", "C", "C", "C", "C", "C", "C", "C", "C", "C", "C", "C", "C", "C", "C", "C", "C", "C", "C", "C", "C", "C", "C", "C", "C", "C", "C", "C", "C", "C", "C", "C", "C", "C", "C", "Ru", "Ru", "Ru", "Ru", "Ru", "Ru", "Ru", "Ru", "Ru", "Ru", "Ru", "Ru", "Ru", "Ru", "Ru", "Ru"], "cartesian_positions_angstrom": [[-1.056, 2.301, -11.985], [0.203, 0.12, -11.979], [2.743, 0.132, -11.135], [1.484, 2.313, -11.135], [-0.445, 1.198, -9.627], [-1.704, 3.378, -9.627], [0.755, 3.344, -8.664], [2.014, 1.163, -8.664], [0.235, 1.588, -7.847], [-1.023, 3.769, -7.846], [1.238, 3.623, -6.444], [2.497, 1.442, -6.443], [0.01, 1.461, -6.409], [-1.248, 3.642, -6.408], [3.762, 2.172, -5.945], [2.503, 4.352, -5.945], [1.27, 2.188, -5.892], [2.53, 0.008, -5.892], [3.776, 2.175, -4.372], [2.515, 4.36, -4.373], [1.26, 2.182, -4.359], [2.52, 0.003, -4.355], [1.259, 0.727, -3.85], [-0.0, 2.908, -3.851], [3.778, 0.726, -3.856], [2.518, 2.906, -3.851], [1.259, 0.727, -2.313], [0.0, 2.907, -2.313], [3.777, 0.727, -2.313], [2.518, 2.907, -2.313], [2.518, 1.454, -1.799], [1.259, 3.634, -1.799], [0.0, 1.454, -1.799], [-1.259, 3.634, -1.799], [2.518, 1.454, -0.257], [1.259, 3.634, -0.257], [0.0, 1.454, -0.257], [-1.259, 3.634, -0.257], [-1.259, 2.18, 0.257], [-2.518, 4.361, 0.257], [1.259, 2.18, 0.257], [0.0, 4.361, 0.257], [-1.259, 2.18, 1.799], [-2.518, 4.361, 1.799], [1.259, 2.18, 1.799], [0.0, 4.361, 1.799], [0.0, 2.907, 2.313], [1.259, 0.727, 2.313], [2.518, 2.907, 2.313], [3.777, 0.727, 2.313], [0.008, 2.906, 3.856], [1.268, 0.733, 3.849], [2.525, 2.907, 3.846], [3.784, 0.725, 3.854], [0.006, 1.451, 4.366], [2.529, 1.453, 4.359], [-1.254, 3.639, 4.372], [1.269, 3.636, 4.363], [2.526, 1.455, 5.896], [0.012, 1.447, 5.91], [-1.252, 3.637, 5.91], [1.273, 3.632, 5.907], [3.787, 2.18, 6.401], [0.011, 4.36, 6.414], [1.267, 2.18, 6.411], [2.523, 4.359, 6.433], [-1.24, 2.176, 7.937], [1.284, 2.176, 7.956], [2.536, 0.005, 7.959], [2.523, 4.346, 8.027], [0.015, 2.902, 8.463], [3.772, 0.745, 8.485], [1.266, 0.719, 8.48], [2.546, 2.869, 8.485], [1.421, 0.815, 9.946], [-0.018, 2.889, 9.951], [3.106, 1.786, 10.435], [1.732, 3.898, 10.738], [0.521, 1.726, 11.476], [-0.752, 3.942, 11.477], [3.694, 0.674, 13.052], [2.435, 2.856, 13.052], [1.179, 0.676, 13.926], [-0.11, 2.839, 13.935], [3.054, 1.759, 15.48], [1.797, 3.941, 15.42], [-0.72, 3.94, 16.284], [0.539, 1.76, 16.284], [2.427, 2.852, 17.835], [3.688, 0.669, 17.835], [1.167, 0.669, 18.671], [-0.09, 2.851, 18.67]]}, "structure_relaxed_in_r2scan": {"lattice_angstrom": [[5.035, 0.0, 0.0], [-2.518, 4.361, 0.0], [-0.905, -0.526, 32.186]], "species": ["Ru", "Ru", "Ru", "Ru", "Ru", "Ru", "Ru", "Ru", "C", "C", "C", "C", "C", "C", "C", "C", "C", "C", "C", "C", "C", "C", "C", "C", "C", "C", "C", "C", "C", "C", "C", "C", "C", "C", "C", "C", "C", "C", "C", "C", "C", "C", "C", "C", "C", "C", "C", "C", "C", "C", "C", "C", "C", "C", "C", "C", "C", "C", "C", "C", "C", "C", "C", "C", "C", "C", "C", "C", "C", "C", "C", "C", "C", "C", "C", "C", "Ru", "Ru", "Ru", "Ru", "Ru", "Ru", "Ru", "Ru", "Ru", "Ru", "Ru", "Ru", "Ru", "Ru", "Ru", "Ru"], "cartesian_positions_angstrom": [[-1.042, 2.312, -11.974], [0.216, 0.131, -11.973], [2.733, 0.127, -11.118], [1.475, 2.308, -11.122], [-0.416, 1.215, -9.622], [-1.675, 3.396, -9.621], [0.809, 3.374, -8.653], [2.069, 1.195, -8.651], [0.265, 1.607, -7.852], [-0.993, 3.788, -7.851], [1.236, 3.62, -6.429], [2.493, 1.44, -6.429], [0.012, 1.459, -6.414], [-1.248, 3.642, -6.413], [3.762, 2.172, -5.962], [2.503, 4.352, -5.956], [1.267, 2.185, -5.887], [2.526, 0.004, -5.893], [3.774, 2.178, -4.386], [2.512, 4.36, -4.38], [1.259, 2.182, -4.352], [2.519, 0.001, -4.356], [1.254, 0.724, -3.854], [-0.006, 2.906, -3.853], [3.776, 0.73, -3.86], [2.521, 2.908, -3.859], [1.259, 0.727, -2.313], [0.0, 2.907, -2.313], [3.777, 0.727, -2.313], [2.518, 2.907, -2.313], [2.518, 1.454, -1.799], [1.259, 3.634, -1.799], [0.0, 1.454, -1.799], [-1.259, 3.634, -1.799], [2.518, 1.454, -0.257], [1.259, 3.634, -0.257], [0.0, 1.454, -0.257], [-1.259, 3.634, -0.257], [-1.259, 2.18, 0.257], [-2.518, 4.361, 0.257], [1.259, 2.18, 0.257], [0.0, 4.361, 0.257], [-1.259, 2.18, 1.799], [-2.518, 4.361, 1.799], [1.259, 2.18, 1.799], [0.0, 4.361, 1.799], [0.0, 2.907, 2.313], [1.259, 0.727, 2.313], [2.518, 2.907, 2.313], [3.777, 0.727, 2.313], [0.001, 2.91, 3.856], [1.261, 0.734, 3.852], [2.515, 2.906, 3.852], [3.779, 0.728, 3.856], [0.001, 1.454, 4.367], [2.521, 1.453, 4.368], [-1.262, 3.64, 4.358], [1.26, 3.637, 4.372], [2.523, 1.455, 5.906], [0.0, 1.452, 5.914], [-1.264, 3.638, 5.902], [1.263, 3.635, 5.919], [3.779, 2.186, 6.407], [-0.002, 4.361, 6.416], [1.263, 2.18, 6.417], [2.516, 4.36, 6.438], [-1.257, 2.179, 7.946], [1.268, 2.179, 7.964], [2.524, 0.008, 7.963], [2.509, 4.353, 8.039], [0.001, 2.906, 8.46], [3.756, 0.748, 8.491], [1.261, 0.726, 8.481], [2.528, 2.875, 8.491], [1.418, 0.814, 9.958], [-0.058, 2.869, 9.953], [3.135, 1.805, 10.47], [1.808, 3.945, 10.71], [0.57, 1.765, 11.467], [-0.699, 3.966, 11.464], [3.724, 0.689, 13.052], [2.463, 2.871, 13.053], [1.202, 0.689, 13.919], [-0.066, 2.864, 13.92], [3.087, 1.777, 15.46], [1.828, 3.958, 15.419], [-0.687, 3.959, 16.267], [0.571, 1.778, 16.269], [2.459, 2.873, 17.828], [3.715, 0.69, 17.83], [1.204, 0.694, 18.661], [-0.054, 2.873, 18.664]]}}], "run_times": ["structure search with the learned potential PET-MAD, 5 runs (92 to 242 atoms): 588 to 1,288 s each on 16 vCPUs (AMD EPYC).", "r²SCAN relaxation in our DFT code, 2 runs (92 to 242 atoms): 235 to 602 s each on 16 vCPUs (AMD EPYC).", "r²SCAN single point in our DFT code (242 atoms): 1,239 s on 16 vCPUs (AMD EPYC).", "r²SCAN single point in our DFT code (92 atoms): 46 s on 16 vCPUs (AMD EPYC)."]}